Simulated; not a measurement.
{"formula": "Mn3OF5", "space_group": "P1", "property": "electric field gradients and quadrupole couplings", "method": {"name": "r²SCAN+U (U = 1.7 eV on Mn)", "program": "dft", "known_error": "In our tests on 74 crystals, none a known magnet or with a U, 83 quadrupole couplings lay typically 10% from the measured ones, but small ones can be far off, and in four salts with nearly degenerate d orbitals Fe's Mössbauer splittings were mostly 1.6 to 3 times too large."}, "notes": ["The gradients are for atoms at rest. Vzz is the tensor's principal value of largest size. A coupling is the size of eQVzz/h, for the isotope's tabulated quadrupole moment Q (Stone, IAEA, INDC(NDS)-0833, 2021). A site's number counts its element's sites in the structure's order.", "The gradients are those of the magnetic state, whose order, uneven filling of the orbitals or slight distortion can give a site a gradient or an asymmetry that the structure's symmetry forbids. Where it makes a site's atoms differ, the largest is given. An NQR line leaves out the hyperfine field of that order, which would split it.", "The remaining notes are on the crystal's structure and ground state.", "r²SCAN+U can choose the wrong magnetic order, or give one to a crystal that really has none."], "caution": "Some of these results are doubtful; see the notes after them.", "structure": {"cell": {"a": 5.796, "b": 5.808, "c": 7.464, "alpha": 73.66, "beta": 73.03, "gamma": 70.84}, "sites": [["Mn", "1a", 0, 0, 0], ["Mn", "1a", 0.0116, 0.0249, 0.5], ["Mn", "1a", 0.3188, 0.3387, 0.1773], ["Mn", "1a", 0.3616, 0.3549, 0.6707], ["Mn", "1a", 0.6786, 0.655, 0.8226], ["Mn", "1a", 0.7007, 0.6412, 0.3487], ["O", "1a", 0.5952, 0.558, 0.6183], ["O", "1a", 0.9841, 0.3648, 0.3365], ["F", "1a", 0.0517, 0.6637, 0.6743], ["F", "1a", 0.1253, 0.1324, 0.6995], ["F", "1a", 0.2302, 0.2405, 0.9714], ["F", "1a", 0.3113, 0.698, 0.9939], ["F", "1a", 0.4016, 0.945, 0.3344], ["F", "1a", 0.4395, 0.4241, 0.3696], ["F", "1a", 0.65, 0.0307, 0.6857], ["F", "1a", 0.6789, 0.2958, 0.0078], ["F", "1a", 0.7737, 0.741, 0.055], ["F", "1a", 0.9179, 0.9, 0.3019]], "relaxed_in": "r²SCAN+U (U = 1.7 eV on Mn)", "starting_structure": "a calculated one from the Materials Project"}, "values": {"sites": {"Mn1": {"Vzz_1e21_V_per_m2": 4.01, "asymmetry": 0.34, "Vzz_axis": "at 89° to its shortest bond (to F)", "isotope": "55Mn", "quadrupole_coupling_size_MHz": 32.0, "highest_NQR_line_MHz": 9.4}, "Mn2": {"Vzz_1e21_V_per_m2": 3.23, "asymmetry": 0.92, "Vzz_axis": "at 76° to its shortest bond (to O)", "isotope": "55Mn", "quadrupole_coupling_size_MHz": 25.8, "highest_NQR_line_MHz": 6.9}, "Mn3": {"Vzz_1e21_V_per_m2": 3.05, "asymmetry": 0.21, "Vzz_axis": "at 70° to its shortest bond (to O)", "isotope": "55Mn", "quadrupole_coupling_size_MHz": 24.3, "highest_NQR_line_MHz": 7.23}, "Mn4": {"Vzz_1e21_V_per_m2": 2.64, "asymmetry": 0.49, "Vzz_axis": "at 64° to its shortest bond (to O)", "isotope": "55Mn", "quadrupole_coupling_size_MHz": 21.0, "highest_NQR_line_MHz": 6.05}, "Mn5": {"Vzz_1e21_V_per_m2": 2.77, "asymmetry": 0.49, "Vzz_axis": "at 87° to its shortest bond (to O)", "isotope": "55Mn", "quadrupole_coupling_size_MHz": 22.1, "highest_NQR_line_MHz": 6.35}, "Mn6": {"Vzz_1e21_V_per_m2": -0.7, "asymmetry": 0.66, "Vzz_axis": "at 59° to its shortest bond (to O)", "isotope": "55Mn", "quadrupole_coupling_size_MHz": 5.6, "highest_NQR_line_MHz": 1.57}, "O1": {"Vzz_1e21_V_per_m2": -9.73, "asymmetry": 0.14, "isotope": "17O", "quadrupole_coupling_size_MHz": 6.02, "highest_NQR_line_MHz": 1.8}, "O2": {"Vzz_1e21_V_per_m2": -10.1, "asymmetry": 0.49, "isotope": "17O", "quadrupole_coupling_size_MHz": 6.23, "highest_NQR_line_MHz": 1.79}, "F1": {"Vzz_1e21_V_per_m2": -6.34, "asymmetry": 0.43}, "F2": {"Vzz_1e21_V_per_m2": -6.58, "asymmetry": 0.67}, "F3": {"Vzz_1e21_V_per_m2": -6.26, "asymmetry": 0.47}, "F4": {"Vzz_1e21_V_per_m2": -5.83, "asymmetry": 0.31}, "F5": {"Vzz_1e21_V_per_m2": 7.87, "asymmetry": 0.76}, "F6": {"Vzz_1e21_V_per_m2": 6.99, "asymmetry": 0.9}, "F7": {"Vzz_1e21_V_per_m2": -5.86, "asymmetry": 0.54}, "F8": {"Vzz_1e21_V_per_m2": -6.56, "asymmetry": 0.39}, "F9": {"Vzz_1e21_V_per_m2": -7.51, "asymmetry": 0.69}, "F10": {"Vzz_1e21_V_per_m2": -6.27, "asymmetry": 0.57}}}, "ground_state": {"method": "r²SCAN+U", "program": "dft", "energy_above_hull_meV_per_atom": 43, "magnetic_order": "ferrimagnetic", "kind_of_order_is_decided_in_this_method": false}, "notes_on_the_results": {"notes": ["By Löwdin's projections, Mn1's d orbitals hold 5.19 electrons, and dxy + dx²−y² − (dxz + dyz)/2 − dz² is +0.02, with z along the axis of Vzz; Mn2's d orbitals hold 5.12 electrons, and dxy + dx²−y² − (dxz + dyz)/2 − dz² is −0.02, with z along the axis of Vzz; Mn3's d orbitals hold 5.07 electrons, and dxy + dx²−y² − (dxz + dyz)/2 − dz² is −0.07, with z along the axis of Vzz. These counts move charge from anions to cations, so they compare only between sites with like neighbours, and to about 0.03 electron. A positive imbalance makes Vzz more positive, but uneven p orbitals, which aren't counted, often outweigh it.", "At O1, O2, F1, F2, F3, F4, F5, F6, F7, F8, F9 and F10, a coarser mesh of k-points may change the gradient by up to a quarter, or by 0.04 × 10²¹ V/m² where it is small.", "Where the asymmetry is near 1, Vzz's sign and axis say little.", "The remaining notes are on the crystal's structure and ground state.", "Another structure of this formula, one from the Materials Project in space group C2/m, lies 22 meV per atom below the crystal.", "The magnetic order is undecided, since the lowest states are too close to rank with confidence.", "The electrons with a U may settle in several states, and this is the lowest that a search found in this cell.", "The crystal comes out as a metal with its U, which suits insulators: a U favours moments, and an order of charges or orbitals that would open a gap can be missed."]}, "run_times": {"this_property": ["r²SCAN+U single point with electric field gradients, 2 runs (18 atoms, spin-polarised): 5.9 min (432 k-points) and 13 min (880 k-points) on 16 vCPUs (Intel Xeon).", "r²SCAN+U single point (18 atoms, 432 k-points, spin-polarised): 11 min on 16 vCPUs (Intel Xeon).", "Together these used 7.8 vCPU-hours."]}}